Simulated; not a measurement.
{"formula": "Sc6Pd5Ge", "space_group": "Immm", "property": "optical response and colour of a metal", "method": {"name": "r²SCAN", "program": "dft", "known_error": "In our tests on 21 metals, its reflectance near 633 nm missed the measured one by 4 percentage points in the median, but by 19 to 28 in copper, TiN and AuAl₂, and in an earlier test by 38 in VN."}, "notes": ["The spectrum is that of independent particles, without local fields or spin–orbit coupling. The free electrons' damping isn't calculated, but taken as 0.1 eV. The transitions between bands are smeared by 0.1 eV, and their lifetimes, which would smooth peaks and dips, are left out.", "A reflectance is a flat surface's at normal incidence, and the colour is that of its mirror reflection in daylight. They and ε are means over polarisations. The film is free-standing and has that mean ε, and the sunlight is AM1.5G. The sphere is far smaller than the wavelength, and a value for a range is a mean over photon energy. The dip is the lowest clear local minimum from 390 to 750 nm, and its place is only rough.", "The lowest plasmon is taken as the first energy at which ε₁ rises through zero with an ε₂ under 2, or under 5 if that zero is sharp. The strongest peak of energy loss can lie far higher. Over 8 eV ε₁ often grazes zero, so the plasmon can be many eV wide, and another zero could have counted. Its energy hasn't been tested against measurement."], "structure": {"cell": {"a": 4.664, "b": 6.614, "c": 14.029}, "sites": [["Sc", "4g", 0, 0.2475, 0], ["Sc", "8l", 0, 0.2508, 0.3326], ["Pd", "2b", 0, 0.5, 0.5], ["Pd", "4i", 0, 0, 0.1659], ["Pd", "4j", 0.5, 0, 0.3315], ["Ge", "2c", 0.5, 0.5, 0]], "relaxed_in": "r²SCAN", "starting_structure": "a calculated one from the Alexandria database"}, "values": {"unscreened_plasma_energy_of_free_electrons_eV": 4.41, "least_unscreened_plasma_energy_over_polarisations_eV": 4.07, "polarisation_of_plasmon_and_onset": "along a", "lowest_plasmon_eV": 12.38, "interband_onset_eV": null, "reflectance_percent": {"450 nm": 27, "550 nm": 36, "633 nm": 52, "650 nm": 55}, "permittivity_at_633_nm": {"ε1": -4.0, "ε2": 7.0}, "dip_in_reflectance": {"wavelength_nm": 460, "reflectance_percent": 26}, "interband_ε2": {"0.5 eV": 77, "0.75 eV": 35, "1 eV": 17, "1.25 eV": 12, "1.5 eV": 11, "2 eV": 6.6, "3 eV": 6.2, "5 eV": 14}, "plasmonic_quality_−ε1/ε2_at_633_nm": 0.57, "colour_CIELAB": {"L*": 68, "a*": 11, "b*": 16, "C*": 19}, "sunlight_absorbed_by_an_opaque_piece_percent": 41, "daylight_through_a_10_nm_film_percent": 55, "width_of_hyperbolic_range_eV": 0.0, "absorption_of_a_small_sphere_in_water_um2_per_um3": {"400 to 700 nm": 26, "700 to 1350 nm": 7.7}, "mean_interband_ε2_from_800_to_2500_nm": 25}, "ground_state": {"method": "r²SCAN", "program": "dft", "energy_above_hull_meV_per_atom": 28, "magnetic_order": "none"}, "notes_on_the_results": {"notes": ["The free electrons' plasma energy is 4.41 eV (4.7 along a, 4.5 along b and 4.1 along c). The plasmon is given for light polarised along a, where the crystal conducts best. That polarisation's ε₁ first rises through zero at 2.37 eV, but with an ε₂ of 5.4 that is too damped to count as a plasmon. The lowest zero that is sharp, or has little loss, is the plasmon at 12.38 eV.", "Up to 8 eV, the mean ε₂ of the transitions between bands has a local peak of 16 at 4.6 eV. For light polarised along a, the ε₂ of the transitions between bands is already over 1 at 0.3 eV, the lowest energy that is looked at, so no onset is given. A clear window, in which it stays under 1 just above the plasmon, is looked for only where the plasmon lies under 5 eV.", "Between 0.5 and 5 eV, a small sphere of it in water absorbs with its most prominent peak at 2.12 eV, where its cross-section for each volume is 34 μm² per μm³ and ε is −1.7 + 5.5i for the polarisation that absorbs most. The sphere's plasmon needs ε₁ near −3.5 and a small ε₂.", "From 2.26 eV to 2.37 eV, ε₁ is negative for one polarisation and positive for another, and that is the widest of several such stretches. But to count as hyperbolic it has to be larger in size than ε₂ in both, and no such range is 0.05 eV wide. Within that stretch it comes nearest at 2.31 eV, where ε is −0.63 + 5.6i along a, −0.30 + 6.3i along b and 0.52 + 5.5i along c."]}, "run_times": {"this_property": ["r²SCAN single point with independent-particle optics (12 atoms, 320 k-points, 160-point k-mesh for the optics, 206 bands, k·p interpolation between the k-points): 3.5 min on 4 vCPUs (AMD EPYC)."]}}